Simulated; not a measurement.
{"formula": "ScFe4P2", "space_group": "P4_2/mnm", "property": "Raman spectrum", "method": {"name": "harmonic modes at Γ, from force constants by displacements in r²SCAN", "program": "The DFT code, with our own scripts for the modes and their symmetries", "known_error": "In our tests on 8 metals, half of 23 measured Raman lines were met within 2.1%, but three were 13 to 15% off."}, "notes": ["Only a few kinds of bond are examined in naming a mode's motion, so it may also stretch others.", "The lines' areas aren't calculated.", "Scattering by magnons is left out.", "The k-points can move a metal's low modes far: in our tests a denser mesh raised one by half in one metal, and made a large imaginary one real in another.", "The remaining notes are on the crystal's structure and ground state.", "r²SCAN puts the magnetic metals Cr, Fe and Co too low in energy beside many of their compounds, so one that has been made can seem unstable, most of all where that element is among its competing phases.", "r²SCAN can give a metal moments that are too large, or that the real one lacks, and can choose the wrong order."], "caution": "Some of these results are doubtful; see the notes after them.", "structure": {"cell": {"a": 7.197, "c": 3.529}, "sites": [["Sc", "2a", 0, 0, 0], ["Fe", "8i", 0.1611, 0.5863, 0], ["P", "4f", 0.2914, 0.2914, 0]], "relaxed_in": "r²SCAN", "starting_structure": "a calculated one from the Materials Project"}, "values": {"lines_allowed_by_symmetry": 12, "strongest_line_cm-1": null, "strongest_line_percent_of_area": null, "strongest_line_efficiency_1e-9_per_cm_per_sr": null, "total_efficiency_1e-9_per_cm_per_sr": null, "lines": [{"frequency_cm-1": 117, "symmetry": "B1g", "kinetic_energy_and_motion": "Fe 77%, P 23%"}, {"frequency_cm-1": 127, "symmetry": "Eg", "kinetic_energy_and_motion": "Fe 81%, P 19%"}, {"frequency_cm-1": 142, "symmetry": "B1g", "kinetic_energy_and_motion": "Fe 92%"}, {"frequency_cm-1": 146, "symmetry": "A1g", "kinetic_energy_and_motion": "Fe 66%, P 34%"}, {"frequency_cm-1": 198, "symmetry": "B2g", "kinetic_energy_and_motion": "Fe 87%"}, {"frequency_cm-1": 204, "symmetry": "Eg", "kinetic_energy_and_motion": "Fe 100%"}, {"frequency_cm-1": 245, "symmetry": "A1g", "kinetic_energy_and_motion": "Fe 72%, P 28%"}, {"frequency_cm-1": 258, "symmetry": "B2g", "kinetic_energy_and_motion": "P 52%, Fe 48%"}, {"frequency_cm-1": 293, "symmetry": "B2g", "kinetic_energy_and_motion": "Fe 65%, P 35%"}, {"frequency_cm-1": 328, "symmetry": "A1g", "kinetic_energy_and_motion": "Fe 62%, P 38%; stretches Fe–P"}, {"frequency_cm-1": 390, "symmetry": "Eg", "kinetic_energy_and_motion": "P 81%, Fe 19%; stretches Fe–P"}, {"frequency_cm-1": 424, "symmetry": "B1g", "kinetic_energy_and_motion": "P 68%, Fe 32%; stretches Fe–P"}], "optical_modes_by_where_symmetry_allows_them": {"Raman": "3A1g + 3B1g + 3B2g + 3Eg", "infrared": "2A2u + 7Eu", "neither Raman nor infrared": "A1u + 3A2g + 3B1u + B2u"}}, "ground_state": {"method": "r²SCAN", "program": "dft", "energy_above_hull_meV_per_atom": 19, "magnetic_order": "ferromagnetic"}, "notes_on_the_results": {"notes": ["In r²SCAN the crystal has no gap, so any laser would be in resonance.", "A separate calculation of its harmonic spectrum, by frozen waves, found no imaginary mode at its own wavevectors."]}, "run_times": {"this_property": ["r²SCAN finite-difference Γ-point phonons with their ground state (14 atoms, 504 k-points, spin-polarised): 12 min on 16 vCPUs (AMD EPYC)."]}}